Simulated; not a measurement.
{"formula": "Na4SnSe4", "space_group": "P-42_1c", "property": "band gap", "method": {"name": "HSE06, without phonons or spin–orbit coupling, but for the values that name the coupling", "program": "dft", "known_error": "In our tests on 150 semiconductors to which it gave 1 to 4 eV, HSE06 missed the measured gap by 0.3 eV on average, and was up to about 1 eV too narrow in ionic ones."}, "notes": ["The change that spin–orbit coupling makes to the gap is from HSE06 made self-consistent with it."], "values": {"band_gap_eV": 2.47, "gap_type": "direct", "valence_top_at": "Γ", "conduction_bottom_at": "Γ", "least_direct_gap_eV": 2.47, "band_gap_with_spin_orbit_eV": 2.43, "least_direct_gap_with_spin_orbit_eV": 2.43}, "measured": ["Measured on Na4SnSe4 (tetragonal): band gap 2.17 eV (single crystal)."], "structure": {"cell": {"a": 8.089, "c": 7.264}, "sites": [["Na", "8e", 0.0917, 0.3042, 0.4713], ["Sn", "2a", 0, 0, 0], ["Se", "8e", 0.0983, 0.7565, 0.8083]], "relaxed_in": "r²SCAN+rVV10", "starting_structure": "a calculated one from the Materials Project"}, "ground_state": {"method": "r²SCAN+rVV10", "program": "dft", "energy_above_hull_meV_per_atom": 0, "band_gap_eV": 1.99, "band_gap_with_spin_orbit_eV": 1.95, "magnetic_order": "none"}, "run_times": {"this_property": ["HSE06 single point with band energies (18 atoms, 36 k-points, bands at 3 k-points): 70 s on 16 vCPUs (AMD EPYC).", "HSE06 single point (18 atoms, 8 k-points): 22 s on 16 vCPUs (AMD EPYC).", "HSE06+SOC single point (18 atoms, 8 k-points): 1.9 min on 16 vCPUs (AMD EPYC).", "Together these used 54 vCPU-minutes."]}}